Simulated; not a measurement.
{"formula": "LiSrLa3FeO8", "space_group": "Amm2", "property": "band gap", "method": {"name": "HSE06, without phonons or spin–orbit coupling", "program": "dft", "known_error": "In our tests on 44 magnetic insulators of 3d metals, HSE06 missed the measured gap, mostly an edge of absorption, by 0.7 eV on average, and was usually too wide."}, "notes": ["Whether the gap is direct is judged in the zone of the magnetic cell, which is twice as large as the crystal's primitive cell and folds its bands.", "Excitations within a partly filled d shell can absorb light far below this gap.", "The remaining notes are on the crystal's structure and ground state.", "r²SCAN+U can choose the wrong magnetic order, or give one to a crystal that really has none."], "values": {"band_gap_eV": 3.18, "gap_type": "indirect", "least_direct_gap_eV": 3.23, "sizes_of_the_largest_moments_within_atomic_spheres_μB": {"Fe": 3.15, "O": 0.14}}, "structure": {"cell": {"a": 5.321, "b": 5.32, "c": 12.962}, "sites": [["Li", "2a", 0, 0, 0], ["Sr", "2b", 0.5, 0, 0.1295], ["La", "2a", 0, 0, 0.3465], ["La", "2a", 0, 0, 0.6282], ["La", "2b", 0.5, 0, 0.8504], ["Fe", "2b", 0.5, 0, 0.4877], ["O", "2a", 0, 0, 0.1673], ["O", "2a", 0, 0, 0.8075], ["O", "2b", 0.5, 0, 0.3211], ["O", "2b", 0.5, 0, 0.6641], ["O", "8f", 0.2568, 0.2408, 0.4861]], "relaxed_in": "r²SCAN+U (U = 2.5 eV on Fe)", "starting_structure": "a calculated one from the Materials Project"}, "ground_state": {"method": "r²SCAN+U", "program": "dft", "energy_above_hull_meV_per_atom": 0, "band_gap_eV": 1.92, "magnetic_order": "antiferromagnetic"}, "run_times": {"this_property": ["HSE06 single point with band energies (28 atoms, 18 k-points, bands at 4 k-points, spin-polarised): 89 s on 16 vCPUs (Intel Xeon)."]}}